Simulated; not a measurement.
{"formula": "Na2PtC2", "space_group": "P-3m1", "property": "refractive index and optical absorption", "method": {"name": "r²SCAN by independent particles, moved to HSE06's gap, without excitons, local fields, phonons or spin–orbit coupling", "program": "dft", "known_error": "In our tests on 54 crystals with direct gaps over 1.2 eV, it missed the refractive index measured below the gap by 3% on average, while Abbe numbers were about a quarter too high, and absorption near the edge was often only half the measured."}, "notes": ["If p, d or f levels of Pt form a band edge, spin–orbit coupling mixes them, which can brighten a weak or forbidden transition, though not one that parity forbids, and can shrink the spread between polarisations.", "The onsets share the error of HSE06's gap. In our tests on nine compounds of Pd, Pt or Ir without moments, none an oxide, fluoride or chloride, HSE06 missed the measured gap by 0.3 eV on average, either way.", "The remaining notes are on the crystal's structure and ground state.", "The ground state's two gaps alone don't show whether spin–orbit coupling has inverted the bands.", "In an intermetallic compound, boride, carbide or silicide of a transition metal, the gap in r²SCAN can be too wide as well as too narrow.", "With spin–orbit coupling a gap in r²SCAN is usually too narrow, unless the bands are inverted, so it needn't be nearer the real one than the gap without."], "caution": "Some of these results are doubtful; see the notes after them.", "values": {"refractive_index_at_long_wavelengths": 2.79, "electronic_permittivity": 8.58, "refractive_index_at_589_nm": 2.73, "refractive_index_at_589_nm_by_polarisation": {"across c": 2.51, "along c": 3.16}, "birefringence_at_long_wavelengths": 1.917, "birefringence_at_589_nm": 0.648, "abbe_number": null, "onset_of_direct_absorption_at_1_per_μm_eV": 1.23, "onset_above_band_gap_eV": 0.31, "onset_of_direct_absorption_at_10_per_μm_eV": 1.51, "direct_absorption_at_589_nm_per_μm": 19, "efficiency_of_an_ideal_solar_cell_0.5_μm_thick_by_direct_absorption_percent": 22.2}, "structure": {"cell": {"a": 4.484, "c": 5.189}, "sites": [["Na", "2d", "1/3", "2/3", 0.272], ["Pt", "1a", 0, 0, 0], ["C", "2c", 0, 0, 0.3781]], "relaxed_in": "r²SCAN", "starting_structure": "a calculated one from the Materials Project"}, "ground_state": {"method": "r²SCAN", "program": "dft", "energy_above_hull_meV_per_atom": 0, "magnetic_order": "none"}, "notes_on_the_results": {"notes": ["Every transition is moved up by 0.49 eV, which makes the least direct gap 1.00 eV, as in HSE06. The band gap in HSE06 is 0.91 eV, and without phonons nothing is absorbed between the two.", "The transition across r²SCAN's least direct gap, at L, is forbidden or nearly so: its Kane energy 2|p|²/m is under 0.01 eV. The first transition at that point whose mean Kane energy is 1 eV or more lies 0.23 eV higher.", "Some polarisation reaches 1 per μm at 1.21 eV, and at 1.97 eV all of them do, a spread of 0.76 eV. By axis, it is first reached at 1.97 eV across c and 1.21 eV along c.", "Up to 8 eV, the mean ε₂, smoothed, has peaks of 8.6 at 1.8 eV, 9.6 at 3.4 eV and 2.4 at 7.3 eV.", "Light of 589 nm lies above the direct gap, so the index there is the real part of a complex one, which we haven't tested and which can change fast with the wavelength. The mean index doesn't rise from 656 nm to 486, where it is 2.95 and 2.78, so it has no Abbe number.", "The mean indices, the absorption, its onsets and the efficiency are from n and k averaged over the three principal polarisations, whose permittivities are the eigenvalues of the complex tensor. The electronic permittivity is the mean of those eigenvalues in the static limit, and so needn't be the mean index squared. At 589 nm the three polarisations have indices of 2.51, 2.51 and 3.16, and coefficients 4πk/λ of 1.2, 1.2 and 56 per μm. Where the polarisations differ much, a real film or powder can be far from their mean, depending on its grains' size and orientation.", "Sunlight (AM1.5G) offers 52.1 mA/cm² above the band gap of 0.91 eV, of which a film 500 nm thick on a mirror, with no reflection at its front, absorbs 38.9 by direct transitions. With only the radiative loss of a perfect absorber with that gap, a film's efficiency would be 22.2%.", "Spin–orbit coupling, which is left out, narrows the least direct gap by 0.24 eV, and may move the onsets by as much. A solar cell's efficiency could be far from this one."]}, "run_times": {"this_property": ["HSE06 single point with band energies (5 atoms, 180 k-points, bands at 3 k-points): 13 s on 16 vCPUs (AMD EPYC).", "r²SCAN single point with independent-particle optics, 2 runs (5 atoms, 448 k-points): 9 s (1 k-point for the optics, 13 empty bands) and 4.3 min (24 empty bands) on 4 vCPUs (AMD EPYC).", "Together these used 21 vCPU-minutes."]}}